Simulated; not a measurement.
{"series": "The cleavage of fluorite-type crystals on (1 1 0)", "what_changes": "the crystal", "about": "These values are gathered from the members' own records, and the series may have further members that aren't given here. A pair of members is compared in the methods that have both. The methods disagree on it if two put it in opposite orders, each by more than any stated margin, and it's otherwise too close to tell if one is within that margin. Signs are counted likewise. A percentage is null where the mean size is within the margin. Agreement between methods doesn't show that they're right.", "quantities": [{"quantity": "the lowest relaxed work of separation, in J/m²", "methods_and_checks": [{"for": ["CaF2", "SrF2", "BaF2", "CeO2"], "about": "The work of separation is the energy to part the crystal at a cut, per unit area, and so is the sum of the two new faces' energies. The rigid one moves the two sides apart with no atom relaxed, and the traction is its slope with the opening. r²SCAN relaxed a member in VASP 6.6.1 (a patched build), and any other functional is a single point on its structures, strained to its own lattice but for HSE06 and r²SCAN+rVV10. On the cases calculated so far, the main method missed its check against published measurements, most of them taken from abstracts or at second hand: Griffith's toughness was off by 31% (0.18 MPa√m) at the median of 37 measured planes of brittle crystals, and too low in 25, and the order was right in 92% of the pairs whose measurements differ by over 30%. The plane of lowest toughness was one that is seen to cleave most readily in 36 of 47 crystals."}, {"for": ["CoSi2", "NiSi2", "PtAl2", "AuAl2"], "about": "The work of separation is the energy to part the crystal at a cut, per unit area, and so is the sum of the two new faces' energies. The rigid one moves the two sides apart with no atom relaxed, and the traction is its slope with the opening. r²SCAN relaxed a member in VASP 6.6.1 (a patched build), and any other functional is a single point on its structures, strained to its own lattice but for HSE06 and r²SCAN+rVV10. The main method missed its check against published measurements, most of them taken from abstracts or at second hand: Griffith's toughness was off by 64% (1.3 MPa√m) at the median of 12 measured planes of metallic crystals, and too low in 9, as plastic flow adds to the real one, and the order was right in 60% of the pairs whose measurements differ by over 30%. The plane of lowest toughness was one that is seen to cleave most readily in 36 of 47 crystals."}], "members": [{"member": "CaF2", "r2SCAN": 1.332, "PBEsol": 1.148, "r2SCAN+rVV10": 1.576, "HSE06": 1.112}, {"member": "CoSi2", "r2SCAN": 3.89, "PBEsol": 3.98, "RPBE": 3.09, "r2SCAN+rVV10": 4.38}, {"member": "NiSi2", "r2SCAN": 2.48, "PBEsol": 2.7, "RPBE": 1.943, "r2SCAN+rVV10": 2.95}, {"member": "SrF2", "r2SCAN": 1.182, "PBEsol": 1.039, "r2SCAN+rVV10": 1.394, "HSE06": 1.0}, {"member": "BaF2", "r2SCAN": 0.919, "PBEsol": 0.818, "r2SCAN+rVV10": 1.111, "HSE06": 0.788}, {"member": "CeO2", "note": "The wider slab's relaxation reaches its held middle, whose bonds changed by up to 4.0% and whose forces reach 0.6 eV/Å. So a thicker slab may give a lower work.", "r2SCAN": 2.21, "PBEsol": 2.08, "r2SCAN+rVV10": 2.66, "HSE06": 2.07}, {"member": "PtAl2", "r2SCAN": 2.98, "PBEsol": 3.02, "RPBE": 2.4, "r2SCAN+rVV10": 3.36}, {"member": "AuAl2", "r2SCAN": 2.66, "PBEsol": 2.66, "RPBE": 2.03, "r2SCAN+rVV10": 3.01}], "agreement": {"margin": 0.03, "all methods": {"on_each_member's_sign": {"agree": 8, "disagree": 0}, "on_each_pair's_order": {"agree": 27, "disagree": 1}}, "PBEsol against r2SCAN": {"on_each_member's_sign": {"agree": 8, "disagree": 0}, "on_each_pair's_order": {"agree": 27, "disagree": 1}, "mean_difference": -0.026, "mean_absolute_difference_as_percent_of_the_mean_size": 5.1, "mean_absolute_difference_in_changes_between_members_as_percent_of_their_mean_size": 13.5}, "r2SCAN+rVV10 against r2SCAN": {"on_each_member's_sign": {"agree": 8, "disagree": 0}, "on_each_pair's_order": {"agree": 28, "disagree": 0}, "mean_difference": 0.348, "mean_absolute_difference_as_percent_of_the_mean_size": 15.8, "mean_absolute_difference_in_changes_between_members_as_percent_of_their_mean_size": 11.8}, "HSE06 against r2SCAN": {"on_each_member's_sign": {"agree": 4, "disagree": 0}, "on_each_pair's_order": {"agree": 6, "disagree": 0}, "mean_difference": -0.168, "mean_absolute_difference_as_percent_of_the_mean_size": 11.9, "mean_absolute_difference_in_changes_between_members_as_percent_of_their_mean_size": 7.7}, "RPBE against r2SCAN": {"on_each_member's_sign": {"agree": 4, "disagree": 0}, "on_each_pair's_order": {"agree": 6, "disagree": 0}, "mean_difference": -0.637, "mean_absolute_difference_as_percent_of_the_mean_size": 21.2, "mean_absolute_difference_in_changes_between_members_as_percent_of_their_mean_size": 18.4}}}, {"quantity": "the rigid work of separation, in J/m²", "methods_and_checks": [{"for": ["CaF2", "SrF2", "BaF2", "CeO2"], "about": "The work of separation is the energy to part the crystal at a cut, per unit area, and so is the sum of the two new faces' energies. The rigid one moves the two sides apart with no atom relaxed, and the traction is its slope with the opening. r²SCAN relaxed a member in VASP 6.6.1 (a patched build), and any other functional is a single point on its structures, strained to its own lattice but for HSE06 and r²SCAN+rVV10. On the cases calculated so far, the main method missed its check against published measurements, most of them taken from abstracts or at second hand: Griffith's toughness was off by 31% (0.18 MPa√m) at the median of 37 measured planes of brittle crystals, and too low in 25, and the order was right in 92% of the pairs whose measurements differ by over 30%. The plane of lowest toughness was one that is seen to cleave most readily in 36 of 47 crystals."}, {"for": ["CoSi2", "NiSi2", "PtAl2", "AuAl2"], "about": "The work of separation is the energy to part the crystal at a cut, per unit area, and so is the sum of the two new faces' energies. The rigid one moves the two sides apart with no atom relaxed, and the traction is its slope with the opening. r²SCAN relaxed a member in VASP 6.6.1 (a patched build), and any other functional is a single point on its structures, strained to its own lattice but for HSE06 and r²SCAN+rVV10. The main method missed its check against published measurements, most of them taken from abstracts or at second hand: Griffith's toughness was off by 64% (1.3 MPa√m) at the median of 12 measured planes of metallic crystals, and too low in 9, as plastic flow adds to the real one, and the order was right in 60% of the pairs whose measurements differ by over 30%. The plane of lowest toughness was one that is seen to cleave most readily in 36 of 47 crystals."}], "members": [{"member": "CaF2", "r2SCAN": 1.738, "PBEsol": 1.567, "r2SCAN+rVV10": 1.97}, {"member": "CoSi2", "r2SCAN": 3.95, "PBEsol": 4.02, "RPBE": 3.14, "r2SCAN+rVV10": 4.45}, {"member": "NiSi2", "r2SCAN": 2.76, "PBEsol": 2.93, "RPBE": 2.18, "r2SCAN+rVV10": 3.23}, {"member": "SrF2", "r2SCAN": 1.473, "PBEsol": 1.347, "r2SCAN+rVV10": 1.677}, {"member": "BaF2", "r2SCAN": 1.152, "PBEsol": 1.063, "r2SCAN+rVV10": 1.345}, {"member": "CeO2", "note": "The wider slab's relaxation reaches its held middle, whose bonds changed by up to 4.0% and whose forces reach 0.6 eV/Å. So a thicker slab may give a lower work.", "r2SCAN": 2.98, "PBEsol": 2.81, "r2SCAN+rVV10": 3.41}, {"member": "PtAl2", "r2SCAN": 3.09, "PBEsol": 3.11, "RPBE": 2.48, "r2SCAN+rVV10": 3.47}, {"member": "AuAl2", "r2SCAN": 2.67, "PBEsol": 2.67, "RPBE": 2.04, "r2SCAN+rVV10": 3.03}], "agreement": {"margin": 0.03, "all methods": {"on_each_member's_sign": {"agree": 8, "disagree": 0}, "on_each_pair's_order": {"agree": 27, "disagree": 1}}, "PBEsol against r2SCAN": {"on_each_member's_sign": {"agree": 8, "disagree": 0}, "on_each_pair's_order": {"agree": 27, "disagree": 1}, "mean_difference": -0.037, "mean_absolute_difference_as_percent_of_the_mean_size": 4.1, "mean_absolute_difference_in_changes_between_members_as_percent_of_their_mean_size": 13.1}, "r2SCAN+rVV10 against r2SCAN": {"on_each_member's_sign": {"agree": 8, "disagree": 0}, "on_each_pair's_order": {"agree": 28, "disagree": 0}, "mean_difference": 0.346, "mean_absolute_difference_as_percent_of_the_mean_size": 14.0, "mean_absolute_difference_in_changes_between_members_as_percent_of_their_mean_size": 13.0}, "RPBE against r2SCAN": {"on_each_member's_sign": {"agree": 4, "disagree": 0}, "on_each_pair's_order": {"agree": 6, "disagree": 0}, "mean_difference": -0.657, "mean_absolute_difference_as_percent_of_the_mean_size": 21.1, "mean_absolute_difference_in_changes_between_members_as_percent_of_their_mean_size": 17.0}}}, {"quantity": "the peak of the rigid traction, in GPa", "methods_and_checks": [{"for": ["CaF2", "SrF2", "BaF2", "CeO2"], "about": "The work of separation is the energy to part the crystal at a cut, per unit area, and so is the sum of the two new faces' energies. The rigid one moves the two sides apart with no atom relaxed, and the traction is its slope with the opening. r²SCAN relaxed a member in VASP 6.6.1 (a patched build), and any other functional is a single point on its structures, strained to its own lattice but for HSE06 and r²SCAN+rVV10. On the cases calculated so far, the main method missed its check against published measurements, most of them taken from abstracts or at second hand: Griffith's toughness was off by 31% (0.18 MPa√m) at the median of 37 measured planes of brittle crystals, and too low in 25, and the order was right in 92% of the pairs whose measurements differ by over 30%. The plane of lowest toughness was one that is seen to cleave most readily in 36 of 47 crystals."}, {"for": ["CoSi2", "NiSi2", "PtAl2", "AuAl2"], "about": "The work of separation is the energy to part the crystal at a cut, per unit area, and so is the sum of the two new faces' energies. The rigid one moves the two sides apart with no atom relaxed, and the traction is its slope with the opening. r²SCAN relaxed a member in VASP 6.6.1 (a patched build), and any other functional is a single point on its structures, strained to its own lattice but for HSE06 and r²SCAN+rVV10. The main method missed its check against published measurements, most of them taken from abstracts or at second hand: Griffith's toughness was off by 64% (1.3 MPa√m) at the median of 12 measured planes of metallic crystals, and too low in 9, as plastic flow adds to the real one, and the order was right in 60% of the pairs whose measurements differ by over 30%. The plane of lowest toughness was one that is seen to cleave most readily in 36 of 47 crystals."}], "members": [{"member": "CaF2", "r2SCAN": 12.3, "PBEsol": 11.2, "r2SCAN+rVV10": 13.2}, {"member": "CoSi2", "r2SCAN": 31.4, "PBEsol": 30.7, "RPBE": 26.3, "r2SCAN+rVV10": 32.4}, {"member": "NiSi2", "r2SCAN": 23.9, "PBEsol": 23.8, "RPBE": 20.3, "r2SCAN+rVV10": 24.8}, {"member": "SrF2", "r2SCAN": 10.0, "PBEsol": 9.33, "r2SCAN+rVV10": 10.9}, {"member": "BaF2", "r2SCAN": 7.54, "PBEsol": 7.14, "r2SCAN+rVV10": 8.36}, {"member": "CeO2", "note": "The wider slab's relaxation reaches its held middle, whose bonds changed by up to 4.0% and whose forces reach 0.6 eV/Å. So a thicker slab may give a lower work.", "r2SCAN": 20.3, "PBEsol": 20.2, "r2SCAN+rVV10": 21.8}, {"member": "PtAl2", "r2SCAN": 20.8, "PBEsol": 20.4, "RPBE": 17.6, "r2SCAN+rVV10": 21.6}, {"member": "AuAl2", "r2SCAN": 18.8, "PBEsol": 18.4, "RPBE": 15.4, "r2SCAN+rVV10": 19.5}], "agreement": {"margin": 0.3, "all methods": {"on_each_member's_sign": {"agree": 8, "disagree": 0}, "on_each_pair's_order": {"agree": 27, "disagree": 0, "too_close_to_tell": 1}}, "PBEsol against r2SCAN": {"on_each_member's_sign": {"agree": 8, "disagree": 0}, "on_each_pair's_order": {"agree": 27, "disagree": 0, "too_close_to_tell": 1}, "mean_difference": -0.484, "mean_absolute_difference_as_percent_of_the_mean_size": 2.7, "mean_absolute_difference_in_changes_between_members_as_percent_of_their_mean_size": 4.1}, "r2SCAN+rVV10 against r2SCAN": {"on_each_member's_sign": {"agree": 8, "disagree": 0}, "on_each_pair's_order": {"agree": 27, "disagree": 0, "too_close_to_tell": 1}, "mean_difference": 0.94, "mean_absolute_difference_as_percent_of_the_mean_size": 5.2, "mean_absolute_difference_in_changes_between_members_as_percent_of_their_mean_size": 2.6}, "RPBE against r2SCAN": {"on_each_member's_sign": {"agree": 4, "disagree": 0}, "on_each_pair's_order": {"agree": 6, "disagree": 0}, "mean_difference": -3.82, "mean_absolute_difference_as_percent_of_the_mean_size": 16.1, "mean_absolute_difference_in_changes_between_members_as_percent_of_their_mean_size": 14.4}}}, {"quantity": "Griffith's toughness at its least, in MPa√m", "methods_and_checks": [{"for": ["CaF2", "SrF2", "BaF2", "CeO2"], "about": "The work of separation is the energy to part the crystal at a cut, per unit area, and so is the sum of the two new faces' energies. The rigid one moves the two sides apart with no atom relaxed, and the traction is its slope with the opening. r²SCAN relaxed a member in VASP 6.6.1 (a patched build), and any other functional is a single point on its structures, strained to its own lattice but for HSE06 and r²SCAN+rVV10. On the cases calculated so far, the main method missed its check against published measurements, most of them taken from abstracts or at second hand: Griffith's toughness was off by 31% (0.18 MPa√m) at the median of 37 measured planes of brittle crystals, and too low in 25, and the order was right in 92% of the pairs whose measurements differ by over 30%. The plane of lowest toughness was one that is seen to cleave most readily in 36 of 47 crystals."}, {"for": ["CoSi2", "NiSi2", "PtAl2", "AuAl2"], "about": "The work of separation is the energy to part the crystal at a cut, per unit area, and so is the sum of the two new faces' energies. The rigid one moves the two sides apart with no atom relaxed, and the traction is its slope with the opening. r²SCAN relaxed a member in VASP 6.6.1 (a patched build), and any other functional is a single point on its structures, strained to its own lattice but for HSE06 and r²SCAN+rVV10. The main method missed its check against published measurements, most of them taken from abstracts or at second hand: Griffith's toughness was off by 64% (1.3 MPa√m) at the median of 12 measured planes of metallic crystals, and too low in 9, as plastic flow adds to the real one, and the order was right in 60% of the pairs whose measurements differ by over 30%. The plane of lowest toughness was one that is seen to cleave most readily in 36 of 47 crystals."}], "members": [{"member": "CaF2", "r2SCAN": 0.396}, {"member": "CoSi2", "r2SCAN": 0.92}, {"member": "NiSi2", "r2SCAN": 0.64}, {"member": "SrF2", "r2SCAN": 0.342}, {"member": "BaF2", "r2SCAN": 0.262}, {"member": "CeO2", "note": "The wider slab's relaxation reaches its held middle, whose bonds changed by up to 4.0% and whose forces reach 0.6 eV/Å. So a thicker slab may give a lower work.", "r2SCAN": 0.68}, {"member": "PtAl2", "r2SCAN": 0.63}, {"member": "AuAl2", "r2SCAN": 0.56}]}]}